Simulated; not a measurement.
{"formula": "CrCl2", "space_group": "Pnnm", "property": "band gap", "method": {"name": "HSE06, without phonons or spin–orbit coupling", "program": "dft", "known_error": "In our tests on 44 magnetic insulators of 3d metals, HSE06 missed the measured gap, mostly an edge of absorption, by 0.7 eV on average, and was usually too wide."}, "notes": ["Whether the gap is direct is judged in the zone of the magnetic cell, which is twice as large as the crystal's primitive cell and folds its bands.", "Excitations within a partly filled d shell can absorb light far below this gap.", "The remaining notes are on the crystal's structure and ground state.", "r²SCAN+U can choose the wrong magnetic order, or give one to a crystal that really has none."], "caution": "The crystal's structure or ground state is in some doubt; see the notes after the results.", "values": {"band_gap_eV": 3.53, "gap_type": "indirect", "least_direct_gap_eV": 3.63, "sizes_of_the_largest_moments_within_atomic_spheres_μB": {"Cr": 3.45}}, "measured": ["Measured: ordered moment 3.86 μB (distorted rutile, for Cr)."], "structure": {"cell": {"a": 6.046, "b": 6.71, "c": 3.472}, "sites": [["Cr", "2a", 0, 0, 0], ["Cl", "4g", 0.2765, 0.3607, 0]], "relaxed_in": "r²SCAN+U (U = 1 eV on Cr)", "starting_structure": "a measured one from the Crystallography Open Database"}, "ground_state": {"method": "r²SCAN+U", "program": "dft", "energy_above_hull_meV_per_atom": 0, "band_gap_eV": 1.9, "magnetic_order": "antiferromagnetic"}, "notes_on_the_results": {"notes": ["The remaining notes are on the crystal's structure and ground state.", "The lowest calculated mixture of competing phases rests on the fitted energy of Cr, with which that metal's compounds are usually off by 0.1 eV for each of its atoms, and seldom by over 0.3. Alloys and other metal-rich compounds of Cr are left out in r²SCAN+U, and one of them might lower the mixture.", "In its magnetic order, a distortion strains the crystal by up to 0.6%, which is averaged out in the structure that is given."]}, "run_times": {"this_property": ["HSE06 single point with band energies (12 atoms, 30 k-points, bands at 8 k-points, spin-polarised): 35 s on 16 vCPUs (AMD EPYC)."]}}